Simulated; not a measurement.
{"material": "amorphous As₂₃Se₆₆Te₁₁", "family": "selector and phase-change alloys", "design": {"base": "Se", "second": "As", "second_percent": 23, "third": "Te", "third_percent": 11, "fourth": null, "fourth_percent": 0}, "nominal_atomic_percent": {"As": 23.0, "Se": 66.0, "Te": 11.0}, "method": "One cell of this glass, which learned potentials quenched from the melt and DFT then relaxed. One cell's values scatter about the glass's. The melts were cooled under a load, which was chosen to bring six trial glasses near their measured densities. So fast a quench leaves more disorder than a real glass has, and the composition may really crystallise or unmix. VASP then calculated the cells in r²SCAN+rVV10 at one k-point, without spin. A cell counts as relaxed if no force is over 0.15 eV/Å. A learned potential proposes how the ions follow a strain or a field, and directions in which it slides are pinned. That can leave one cell's modulus a fifth too high. The moduli are Voigt's averages, an upper bound. Neighbours are counted within 0.4 Å of the sum of their covalent radii but not across four-membered rings, and their means are over the atoms. The mean bond length averages each kind of bond's median. The formation energy is from the elements' crystals and molecules, whose runs had their own cutoff and k-meshes, with no correction. The electrons' responses are plain r²SCAN's. The spectrum is of independent electrons on a finer mesh, with the empty bands raised by HSE06's shift. Tauc's line is fitted where α is 100,000 to 400,000 per cm. The index is at 1550 nm, from that spectrum alone. The index leaves out the defects' absorption, below the Tauc gap or under 0.25 eV in r²SCAN. A nearly gapless cell's index can be a fifth from the others'.", "check_against_measurements": {"summary": "Against measurements on chalcogenide films and glasses, this method's mean error, and its root-mean-square error in a change, were: density 3% low and 4% (32 cases, and 1 with no value); Young's modulus 14% low and 20% (32 cases); index 7% high and 11% (18 cases); dielectric constant κ 4% high and 24% (8 cases, and 2 with no value); Tauc gap 22% low and 29% (27 cases). Over amorphous materials of all sorts, they were 1% high and 2% for 50 bond lengths, and 1% high and 13% for 53 coordination numbers. Between like materials the Tauc gap did no better than predicting no change. There were too few cases to judge dielectric constant κ. No formation energy or thermal conductivity was compared.", "properties": {"density": {"bar": "met", "least_change_taken_as_resolved": "10%"}, "Young's modulus": {"bar": "missed, with an error in a change of 20%, against a bar of 13% and 44% for predicting no change", "least_change_taken_as_resolved": "22%"}, "refractive index": {"bar": "missed, with an error in a change of 11%, against a bar of 3.5% and 22% for predicting no change", "least_change_taken_as_resolved": "13%"}, "mean bond length": {"bar": "missed, with an error in a change of 2.7% among films, against a bar of 2% and 22% for predicting no change", "least_change_taken_as_resolved": "4%"}, "mean coordination number": {"bar": "missed, with an error in a change of 13% (15% among films), against a bar of 10% and 69% for predicting no change", "least_change_taken_as_resolved": "17%"}}, "failed": {"Tauc gap, between like materials": "an error in a change of 29%, against a bar of 9% and 24% for predicting no change"}}, "atoms_in_the_cell": {"As": 24, "Se": 68, "Te": 11}, "density_g_per_cm3": 4.453, "youngs_modulus_gpa": 12.909, "mean_coordination": 2.252, "mean_bond_length_angstrom": 2.45, "formation_energy_ev_per_atom": 0.023, "static_dielectric_constant": 12.344, "refractive_index": 2.927, "tauc_gap_ev": 1.322, "bulk_modulus_gpa": 11.456, "shear_modulus_gpa": 4.919, "electronic_dielectric_constant": 8.292, "hse06_gap_between_levels_at_gamma_ev": 1.489, "failures": [], "structure_from_the_learned_potential": {"cubic_cell_side_angstrom": 14.471, "positions_angstrom": {"As": [[10.838, 4.849, 6.884], [14.434, 12.843, 5.432], [3.302, 5.447, 12.785], [1.313, 14.03, 11.546], [10.579, 11.944, 9.488], [4.018, 2.066, 2.745], [8.088, 10.849, 7.518], [3.217, 5.236, 4.58], [2.549, 8.162, 10.504], [13.782, 4.15, 1.82], [5.384, 14.262, 8.054], [0.944, 12.037, 1.961], [7.38, 0.587, 2.491], [5.539, 2.988, 6.404], [7.865, 12.434, 4.592], [11.958, 9.9, 14.316], [10.792, 1.936, 3.203], [7.774, 8.263, 3.033], [1.737, 4.476, 8.561], [6.136, 3.909, 12.837], [10.235, 12.777, 1.54], [13.539, 1.869, 11.462], [4.276, 12.46, 1.483], [0.984, 1.149, 2.057]], "Se": [[11.551, 4.943, 2.525], [4.558, 0.581, 10.203], [14.244, 10.449, 13.654], [13.736, 1.261, 9.034], [1.405, 1.972, 11.923], [10.328, 14.048, 3.627], [6.613, 3.227, 8.517], [12.396, 9.432, 2.174], [13.974, 4.79, 14.026], [13.436, 14.05, 12.126], [6.012, 13.942, 4.212], [5.145, 11.268, 12.977], [7.561, 5.888, 5.865], [3.86, 1.312, 6.985], [13.342, 1.893, 1.09], [6.66, 10.562, 5.591], [5.641, 1.459, 1.06], [4.435, 8.832, 2.092], [13.613, 7.505, 8.228], [9.91, 4.481, 0.907], [4.591, 4.356, 11.045], [5.496, 7.531, 3.743], [1.538, 3.525, 4.57], [9.737, 2.085, 1.028], [4.995, 4.202, 3.294], [7.98, 5.429, 12.279], [8.048, 7.349, 0.894], [5.874, 10.741, 2.251], [11.587, 7.276, 11.638], [1.376, 10.485, 7.426], [12.223, 12.949, 6.383], [0.495, 4.766, 10.68], [2.46, 2.789, 1.047], [3.632, 10.764, 6.85], [7.877, 8.68, 11.798], [0.268, 10.443, 5.333], [4.201, 4.976, 6.784], [1.34, 6.623, 7.58], [2.843, 12.267, 3.42], [7.767, 1.362, 12.108], [8.724, 13.081, 6.774], [1.478, 13.88, 0.483], [11.934, 4.111, 8.918], [10.481, 14.348, 9.783], [6.31, 11.248, 9.136], [10.757, 8.842, 6.251], [10.002, 10.7, 2.594], [5.022, 5.323, 14.459], [8.972, 6.439, 4.086], [8.947, 2.724, 4.561], [4.669, 7.999, 9.429], [9.916, 3.185, 9.768], [13.623, 13.149, 3.195], [7.867, 13.249, 0.932], [7.445, 1.069, 7.97], [2.156, 10.529, 10.742], [9.313, 6.84, 9.191], [5.925, 14.226, 11.892], [14.213, 10.613, 11.246], [12.804, 5.108, 5.487], [11.332, 11.214, 11.586], [3.279, 10.894, 14.399], [1.032, 14.156, 9.157], [3.822, 7.809, 12.506], [11.644, 7.527, 13.942], [10.404, 2.533, 6.4], [7.576, 7.381, 7.715], [12.745, 11.793, 8.404]], "Te": [[0.258, 7.897, 2.37], [7.796, 11.167, 11.183], [0.467, 2.744, 6.892], [12.925, 7.709, 5.488], [10.973, 8.82, 8.793], [14.127, 7.22, 10.962], [9.953, 3.828, 12.243], [4.407, 8.325, 6.92], [7.062, 9.58, 14.121], [0.919, 6.932, 14.42], [9.754, 14.233, 12.206]]}}, "structure_relaxed_by_dft": {"cubic_cell_side_angstrom": 14.731, "positions_angstrom": {"As": [[10.703, 4.864, 7.232], [14.509, 12.791, 5.3], [3.466, 5.209, 13.012], [1.728, 14.148, 11.775], [10.886, 12.351, 9.562], [3.706, 2.374, 3.172], [8.159, 11.204, 7.994], [3.296, 5.686, 4.779], [2.966, 7.919, 10.965], [13.985, 4.089, 1.879], [5.604, 0.022, 8.752], [0.906, 12.189, 1.844], [7.123, 0.665, 2.924], [5.429, 3.025, 6.678], [7.854, 12.732, 4.987], [12.354, 10.126, 14.166], [10.789, 2.044, 3.398], [7.883, 8.459, 3.294], [1.706, 4.453, 8.723], [6.259, 4.044, 11.698], [9.989, 13.384, 1.417], [13.95, 1.337, 11.034], [4.245, 12.599, 1.493], [0.841, 0.974, 2.183]], "Se": [[11.723, 4.926, 2.452], [4.976, 0.91, 10.941], [14.683, 10.548, 13.58], [0.039, 0.731, 8.75], [1.432, 1.783, 11.957], [10.348, 14.344, 3.628], [6.864, 3.522, 8.541], [12.819, 9.549, 1.74], [14.143, 4.708, 14.325], [14.041, 13.863, 11.901], [5.95, 14.179, 4.686], [5.228, 11.021, 13.433], [7.683, 6.062, 5.901], [3.923, 1.467, 7.787], [13.424, 1.793, 1.401], [6.687, 10.911, 6.089], [5.231, 1.378, 1.599], [4.485, 9.014, 2.34], [13.92, 7.504, 8.27], [10.33, 4.398, 0.671], [4.087, 4.58, 10.77], [5.622, 7.871, 4.073], [1.196, 4.472, 4.704], [9.625, 2.151, 1.3], [4.765, 4.536, 3.25], [7.307, 6.182, 11.31], [7.746, 7.95, 0.943], [5.817, 10.993, 2.537], [11.979, 7.085, 11.68], [1.244, 10.622, 7.461], [12.262, 12.92, 6.15], [0.344, 4.693, 10.757], [2.218, 2.759, 1.302], [3.555, 10.958, 7.087], [8.684, 9.565, 12.618], [0.245, 10.386, 5.35], [4.216, 5.119, 6.968], [1.434, 6.684, 7.859], [2.739, 12.568, 3.383], [8.249, 1.361, 12.735], [8.869, 13.36, 7.118], [1.211, 14.113, 0.422], [11.942, 4.325, 9.252], [11.144, 14.721, 10.321], [6.519, 11.605, 9.773], [11.218, 8.625, 5.848], [9.992, 11.094, 1.94], [5.425, 4.258, 13.991], [8.956, 6.385, 3.951], [8.993, 2.718, 4.906], [5.035, 8.347, 9.832], [10.158, 3.441, 10.532], [13.719, 13.089, 3.051], [7.54, 13.726, 1.201], [7.625, 1.293, 8.322], [2.419, 10.286, 11.002], [9.577, 7.423, 9.128], [6.307, 14.682, 12.606], [0.034, 10.438, 11.175], [12.595, 4.858, 5.741], [11.715, 10.839, 11.132], [3.325, 10.853, 0.064], [1.758, 13.947, 9.353], [4.146, 7.591, 13.037], [12.108, 7.705, 13.951], [10.438, 2.514, 6.751], [7.888, 7.777, 7.524], [12.95, 12.11, 8.292]], "Te": [[0.319, 8.162, 2.017], [8.246, 11.868, 11.615], [0.89, 2.827, 6.692], [13.368, 7.302, 5.502], [11.309, 9.24, 8.36], [14.454, 7.225, 10.973], [9.383, 5.116, 12.303], [4.471, 8.597, 7.371], [7.562, 10.41, 0.125], [1.102, 6.64, 14.656], [10.372, 14.708, 12.743]]}}, "run_times": ["melt and quench on a learned NEP in LAMMPS, and an anneal on PET-MAD-S 1.6, 6 runs (97 to 103 atoms): 967 to 1,170 s each on 4 vCPUs (AMD EPYC).", "r²SCAN+rVV10 relaxation in VASP, 6 runs (97 to 103 atoms): 521 to 3,585 s each on 16 vCPUs (AMD EPYC, Intel Xeon).", "r²SCAN response to a field in VASP, 4 runs (97 to 103 atoms): 1,386 to 2,740 s each on 16 vCPUs (AMD EPYC, Intel Xeon).", "r²SCAN+rVV10 force constants in VASP, with no result: 264 s on 16 vCPUs (AMD EPYC).", "r²SCAN+rVV10 elastic constants in VASP, 6 runs (97 to 103 atoms): 690 to 1,752 s each on 16 vCPUs (AMD EPYC, Intel Xeon).", "HSE06 levels in VASP, 4 runs (97 to 103 atoms): 193 to 280 s each on 16 vCPUs (AMD EPYC, Intel Xeon).", "r²SCAN optical spectrum in VASP, 4 runs (97 to 103 atoms): 451 to 831 s each on 16 vCPUs (AMD EPYC, Intel Xeon).", "r²SCAN+rVV10 force constants in VASP, 2 runs (103 atoms): 629 to 776 s each on 16 vCPUs (AMD EPYC)."]}